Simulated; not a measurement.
{"material": "TiGe₂ on CdS(0001)", "family": "semiconductors under one contact", "design": {"semiconductor": "CdS", "face": "(0001)", "contact": "TiGe2"}, "name": "TiGe₂ on CdS(0001)", "semiconductor": "CdS", "semiconductor_face": "(0001)", "contact": "TiGe2", "contact_structure": "C54", "contact_space_group": "Fddd", "spin": "none, so any magnetic order is left out", "terminating_element": null, "segregated_element": null, "method": "Periodic cells of alternating semiconductor and contact, each with two interfaces and its own orientation of the contact, which takes the strain. The learned potential PET-MAD chose each cell's endings and arrangement. Our DFT code then relaxed all but the semiconductor's middle in r²SCAN (PAW, 480 eV). A barrier joins r²SCAN's Fermi level to the bulk's HSE06 band edges through the electrostatic potential in that middle, with spin–orbit coupling in the valence edge. It is the named face's, and the interface energy is the mean of that face's and the opposite one's. The interface energy is against the bulk semiconductor and the strained contact, whose strain energy is the learned potential's, at the chemical potentials given, which are in the middle of any range that is left free, and against the pure element for any added atoms. That with no reservoir has each cell at the potentials that favour it least, of those that the two crystals allow. A relaxation has settled once its forces are under 0.12 eV/Å and the next step promises under 0.03 eV, or once they are under 0.35 eV/Å and two steps have gained under 0.03 eV.", "check_against_measurements": {"summary": "The calculated electron barriers were compared with 84 published values, for cleanly laid metals and a few silicides on 16 semiconductors, and their difference between two semiconductors under one contact was 0.42 eV off (root mean square), or 0.38 eV without two partly finished cases. Diamond, SiC, GaN and ZnO were then set aside, as their barriers had been 0.6 to 1.2 eV off in separate checks of changing the contact, and on the other eleven it was 0.30 eV off, against 0.58 eV for predicting none, with barriers that were 0.16 eV too low on average, and nearly 0.4 eV on ZnS, ZnTe and CdTe. The difference between two contacts on one III–V crystal was worse than predicting none, and so was that between two nitrides or other such compounds on Si or Ge. On Ge, counting a later comparison, six of the seven contacts that were calculated under 0.35 eV measure 0.49 to 0.60. The ordered alloys, InAs, GaSb, AlSb, AlP, BP, BAs, BeTe, CdSe, the polar faces of CdS, compound contacts on any of these but Si and Ge, hole barriers, interface energies and the effect of changing the face are unchecked.", "properties": {"electron barrier": {"bar": "missed, with an error in a change of 0.42 eV, against a bar of 0.40 and 1.50 for predicting no change, once two partly finished cases are counted", "least_change_taken_as_resolved": "0.45 eV"}}, "failed": {"a barrier's change between two contacts on one III–V crystal": "an error in a change of 0.22 eV, against a bar of 0.40 and 0.17 for predicting no change", "a barrier's change between two nitrides or other such compounds on Si or Ge": "an error in a change of 0.36 eV, against a bar of 0.40 and 0.26 for predicting no change"}}, "notes": ["on this polar face the barrier is rough, as the potential's slope in the semiconductor's middle is followed in a straight line to the face", "every interface is clean and at 0 K; the search lets the outer 3 to 4 Å of each crystal mix, which for a reactive metal can take up most or all of the contact, as that may be only 11 Å thick", "the search is short and can miss the lowest arrangement, and the barriers have no image lowering or band bending", "the k-mesh is shifted to leave out the zone's centre, so states at a band's very edge aren't sampled; a negative barrier means that the Fermi level lies in the band, and its size is rough", "VASP supplied the band edges' small steps from the k-mesh to the true extrema, and the spin–orbit shift", "the search could add or remove outer atoms, so the element that meets the contact needn't be the one that usually ends this face"], "caution": "Some of these results are doubtful; see the notes after them.", "electron_barrier_eV": -0.11, "hole_barrier_eV": 2.28, "hse06_band_gap_eV": 2.16, "interface_energy_J_per_m2": 0.23, "interface_energy_with_no_reservoir_J_per_m2": 1.18, "values_are": "means over the cells", "cells_without_a_result": 0, "barrier_standard_error_eV": 0.21, "barrier_standard_error_is": "from these cells' scatter", "chemical_potentials_against_the_elements_eV": {"Cd": -0.81, "S": -0.81, "Ti": -0.6, "Ge": -0.3}, "cells": [{"contact_face": "(001)", "contact_strains_percent": [-3.2, -4.4], "area_angstrom2": 60.2, "formula": "Cd28Ge31S33Ti20", "electron_barrier_eV": -0.32, "hole_barrier_eV": 2.48, "interface_energy_J_per_m2": 0.26, "rough_electron_barrier_at_the_opposite_face_eV": 0.22, "k_mesh": [4, 4, 1], "largest_force_eV_per_angstrom": 0.089, "relaxation_settled": true, "thickest_mixed_layer_angstrom": 0.0, "contact_atoms": 51, "contact_atoms_over_3.6_angstrom_from_the_semiconductors": 33, "structure_from_the_learned_potential": {"lattice_angstrom": [[8.341, 0.0, 0.0], [-4.17, 7.223, 0.0], [-0.126, -1.603, 38.971]], "species": ["Ti", "Ge", "Ti", "Ge", "Ge", "Ge", "Ti", "Ge", "Ge", "Ge", "Ge", "Ge", "Ti", "Ti", "Ge", "Ti", "Ti", "S", "S", "S", "S", "S", "Cd", "Cd", "Cd", "Cd", "S", "S", "S", "S", "Cd", "Cd", "Cd", "Cd", "S", "S", "S", "S", "Cd", "Cd", "Cd", "Cd", "S", "S", "S", "S", "Cd", "Cd", "Cd", "Cd", "S", "S", "S", "S", "Cd", "Cd", "Cd", "Cd", "S", "S", "S", "S", "Cd", "Cd", "Cd", "Cd", "S", "S", "S", "S", "Cd", "Cd", "Cd", "Cd", "S", "S", "S", "S", "Ge", "Ti", "Ti", "Ti", "Ge", "Ti", "Ge", "Ge", "Ge", "Ge", "Ge", "Ge", "Ti", "Ti", "Ti", "Ge", "Ge", "Ge", "Ge", "Ge", "Ge", "Ge", "Ti", "Ti", "Ti", "Ge", "Ge", "Ge", "Ge", "Ge", "Ge", "Ti", "Ti", "Ti"], "cartesian_positions_angstrom": [[-0.132, 3.66, -17.22], [2.683, 3.565, -17.113], [4.152, 1.159, -17.062], [1.361, 1.252, -17.08], [1.35, 5.98, -17.053], [6.926, 1.244, -17.061], [4.153, 5.968, -17.027], [5.498, 3.57, -16.984], [-1.448, 6.04, -16.979], [1.129, 3.042, -15.006], [7.982, 0.43, -14.911], [2.535, 5.587, -14.848], [3.872, 3.404, -14.778], [0.007, 5.637, -14.736], [-2.508, 5.098, -14.739], [6.454, 2.437, -14.707], [2.166, 0.517, -14.694], [4.468, 1.025, -14.65], [4.074, 4.524, -12.352], [0.076, 5.028, -12.297], [6.486, 1.508, -12.252], [2.07, 0.987, -12.238], [4.1, 7.03, -11.489], [1.931, 3.439, -11.436], [4.394, 0.237, -11.403], [-2.0, 3.856, -11.295], [4.139, 7.162, -8.939], [2.034, 3.569, -8.904], [4.215, 0.052, -8.878], [-2.072, 3.674, -8.806], [-0.032, 2.34, -8.042], [4.16, 2.456, -8.036], [-2.062, 6.104, -8.035], [2.067, 5.972, -8.035], [2.085, 6.019, -5.5], [4.17, 2.408, -5.5], [-2.085, 6.019, -5.5], [0.0, 2.408, -5.5], [0.0, 0.0, -4.666], [-2.085, 3.612, -4.666], [4.17, 0.0, -4.666], [2.085, 3.612, -4.666], [0.0, 0.0, -2.112], [-2.085, 3.612, -2.112], [4.17, 0.0, -2.112], [2.085, 3.612, -2.112], [2.085, 6.019, -1.277], [4.17, 2.408, -1.277], [-2.085, 6.019, -1.277], [0.0, 2.408, -1.277], [2.085, 6.019, 1.277], [4.17, 2.408, 1.277], [-2.085, 6.019, 1.277], [0.0, 2.408, 1.277], [0.0, 0.0, 2.112], [-2.085, 3.612, 2.112], [4.17, 0.0, 2.112], [2.085, 3.612, 2.112], [0.0, 0.0, 4.666], [-2.085, 3.612, 4.666], [4.17, 0.0, 4.666], [2.085, 3.612, 4.666], [2.085, 6.019, 5.5], [4.17, 2.408, 5.5], [-2.085, 6.019, 5.5], [0.0, 2.408, 5.5], [-0.004, 2.506, 8.029], [4.215, 2.327, 8.07], [-2.114, 5.974, 8.078], [2.061, 6.021, 8.124], [-0.011, 0.053, 8.678], [2.141, 3.583, 8.783], [6.231, 3.59, 8.936], [-0.059, 7.178, 8.952], [0.342, 0.862, 11.124], [2.649, 3.202, 11.312], [6.181, 3.412, 11.505], [-0.347, 7.0, 11.527], [4.477, 6.385, 12.644], [-1.408, 5.246, 12.793], [2.212, 1.128, 12.782], [-0.722, 1.955, 12.966], [1.048, 3.87, 12.94], [4.192, 3.844, 12.965], [5.169, 1.022, 13.104], [-1.452, 6.775, 15.039], [2.582, 4.425, 15.029], [1.206, 2.032, 15.048], [5.563, 4.403, 15.076], [1.278, 6.74, 15.173], [4.027, 6.806, 15.151], [3.942, 2.025, 15.243], [-0.163, 4.404, 15.318], [6.731, 1.935, 15.342], [4.689, 3.254, 17.44], [0.55, 0.789, 17.35], [0.523, 5.659, 17.472], [3.318, 5.581, 17.411], [-0.882, 3.172, 17.475], [3.316, 0.773, 17.405], [6.06, 0.777, 17.492], [-2.255, 5.606, 17.413], [1.913, 3.208, 17.364], [7.502, 0.773, 19.61], [-0.875, 5.595, 19.678], [3.315, 3.18, 19.655], [4.684, 5.617, 19.681], [0.548, 3.239, 19.621], [4.67, 0.811, 19.702], [6.083, 3.19, 19.715], [1.905, 0.783, 19.616], [1.922, 5.618, 19.702]]}, "structure_relaxed_in_r2scan": {"lattice_angstrom": [[8.341, 0.0, 0.0], [-4.17, 7.223, 0.0], [-0.11, -1.623, 38.987]], "species": ["Ti", "Ge", "Ti", "Ge", "Ge", "Ge", "Ti", "Ge", "Ge", "Ge", "Ge", "Ge", "Ti", "Ti", "Ge", "Ti", "Ti", "S", "S", "S", "S", "S", "Cd", "Cd", "Cd", "Cd", "S", "S", "S", "S", "Cd", "Cd", "Cd", "Cd", "S", "S", "S", "S", "Cd", "Cd", "Cd", "Cd", "S", "S", "S", "S", "Cd", "Cd", "Cd", "Cd", "S", "S", "S", "S", "Cd", "Cd", "Cd", "Cd", "S", "S", "S", "S", "Cd", "Cd", "Cd", "Cd", "S", "S", "S", "S", "Cd", "Cd", "Cd", "Cd", "S", "S", "S", "S", "Ge", "Ti", "Ti", "Ti", "Ge", "Ti", "Ge", "Ge", "Ge", "Ge", "Ge", "Ge", "Ti", "Ti", "Ti", "Ge", "Ge", "Ge", "Ge", "Ge", "Ge", "Ge", "Ti", "Ti", "Ti", "Ge", "Ge", "Ge", "Ge", "Ge", "Ge", "Ti", "Ti", "Ti"], "cartesian_positions_angstrom": [[-0.162, 3.668, -17.124], [2.663, 3.557, -17.116], [4.153, 1.15, -17.043], [1.374, 1.234, -17.074], [1.366, 6.015, -17.058], [6.913, 1.217, -17.038], [4.182, 5.95, -17.011], [5.49, 3.548, -17.0], [-1.438, 6.06, -16.985], [1.165, 3.028, -14.988], [8.018, 0.413, -14.896], [2.557, 5.59, -14.864], [3.858, 3.382, -14.827], [0.031, 5.664, -14.733], [-2.438, 5.044, -14.802], [6.438, 2.396, -14.728], [2.203, 0.522, -14.688], [4.456, 1.041, -14.605], [4.051, 4.507, -12.363], [0.096, 5.046, -12.274], [6.506, 1.522, -12.213], [2.071, 0.949, -12.174], [4.089, 6.99, -11.521], [1.914, 3.409, -11.473], [4.418, 0.25, -11.396], [-2.004, 3.894, -11.33], [4.128, 7.165, -8.936], [2.024, 3.572, -8.905], [4.213, 0.061, -8.853], [-2.082, 3.69, -8.811], [-0.046, 2.346, -8.066], [4.152, 2.472, -8.055], [-2.073, 6.116, -8.052], [2.063, 5.971, -8.049], [2.085, 6.019, -5.5], [4.17, 2.408, -5.5], [-2.085, 6.019, -5.5], [0.0, 2.408, -5.5], [0.0, 0.0, -4.666], [-2.085, 3.612, -4.666], [4.17, 0.0, -4.666], [2.085, 3.612, -4.666], [0.0, 0.0, -2.112], [-2.085, 3.612, -2.112], [4.17, 0.0, -2.112], [2.085, 3.612, -2.112], [2.085, 6.019, -1.277], [4.17, 2.408, -1.277], [-2.085, 6.019, -1.277], [0.0, 2.408, -1.277], [2.085, 6.019, 1.277], [4.17, 2.408, 1.277], [-2.085, 6.019, 1.277], [0.0, 2.408, 1.277], [0.0, 0.0, 2.112], [-2.085, 3.612, 2.112], [4.17, 0.0, 2.112], [2.085, 3.612, 2.112], [0.0, 0.0, 4.666], [-2.085, 3.612, 4.666], [4.17, 0.0, 4.666], [2.085, 3.612, 4.666], [2.085, 6.019, 5.5], [4.17, 2.408, 5.5], [-2.085, 6.019, 5.5], [0.0, 2.408, 5.5], [-0.044, 2.512, 8.017], [4.181, 2.356, 8.06], [-2.118, 5.978, 8.068], [2.048, 6.047, 8.089], [-0.012, 0.049, 8.706], [2.095, 3.611, 8.794], [6.201, 3.597, 8.991], [-0.067, 7.206, 8.965], [0.326, 0.912, 11.099], [2.611, 3.245, 11.291], [6.137, 3.448, 11.572], [-0.353, 6.942, 11.506], [4.437, 6.441, 12.613], [-1.485, 5.293, 12.852], [2.223, 1.106, 12.77], [-0.714, 1.939, 13.015], [1.11, 3.78, 12.99], [4.099, 3.911, 12.995], [5.172, 1.072, 13.065], [-1.43, 6.772, 15.033], [2.626, 4.445, 15.074], [1.254, 1.987, 15.058], [5.59, 4.387, 15.065], [1.275, 6.747, 15.181], [4.055, 6.78, 15.123], [3.996, 2.021, 15.231], [-0.119, 4.392, 15.3], [6.749, 1.872, 15.348], [4.711, 3.243, 17.447], [0.557, 0.783, 17.362], [0.544, 5.656, 17.465], [3.324, 5.571, 17.399], [-0.868, 3.162, 17.47], [3.328, 0.757, 17.383], [6.068, 0.752, 17.513], [-2.243, 5.607, 17.397], [1.924, 3.188, 17.363], [7.511, 0.745, 19.672], [-0.864, 5.581, 19.679], [3.319, 3.168, 19.657], [4.708, 5.619, 19.692], [0.545, 3.218, 19.656], [4.68, 0.776, 19.718], [6.105, 3.153, 19.742], [1.922, 0.751, 19.622], [1.946, 5.598, 19.71]]}}, {"contact_face": "(010)", "contact_strains_percent": [-4.4, -4.6], "area_angstrom2": 60.2, "formula": "Cd28Ge35S34Ti22", "electron_barrier_eV": 0.09, "hole_barrier_eV": 2.07, "interface_energy_J_per_m2": 0.21, "rough_electron_barrier_at_the_opposite_face_eV": 0.1, "k_mesh": [4, 4, 1], "largest_force_eV_per_angstrom": 0.08, "relaxation_settled": true, "thickest_mixed_layer_angstrom": 0.5, "contact_atoms": 57, "contact_atoms_over_3.6_angstrom_from_the_semiconductors": 39, "structure_from_the_learned_potential": {"lattice_angstrom": [[8.341, 0.0, 0.0], [-4.17, 7.223, 0.0], [-0.469, -0.275, 40.946]], "species": ["Ge", "Ge", "Ge", "Ti", "Ti", "Ti", "Ge", "Ge", "Ge", "Ge", "Ge", "Ti", "S", "Ti", "Ti", "S", "S", "S", "Cd", "S", "Cd", "Cd", "Cd", "S", "S", "S", "S", "Cd", "Cd", "Cd", "Cd", "S", "S", "S", "S", "Cd", "Cd", "Cd", "Cd", "S", "S", "S", "S", "Cd", "Cd", "Cd", "Cd", "S", "S", "S", "S", "Cd", "Cd", "Cd", "Cd", "S", "S", "S", "S", "Cd", "Cd", "Cd", "Cd", "S", "S", "S", "S", "Cd", "Cd", "Cd", "Cd", "S", "S", "S", "S", "Ti", "Ti", "S", "Ti", "Ti", "Ge", "Ge", "Ge", "Ge", "Ge", "Ge", "Ti", "Ti", "Ti", "Ge", "Ge", "Ge", "Ge", "Ge", "Ge", "Ti", "Ti", "Ti", "Ge", "Ge", "Ge", "Ge", "Ge", "Ge", "Ti", "Ti", "Ti", "Ge", "Ge", "Ge", "Ge", "Ge", "Ge", "Ti", "Ti", "Ti", "Ge", "Ge", "Ge"], "cartesian_positions_angstrom": [[3.655, 5.249, -17.626], [3.668, 0.293, -17.254], [-0.459, 2.623, -17.23], [-2.591, 6.302, -16.674], [1.606, 3.976, -16.706], [5.708, 1.587, -16.65], [3.56, 2.695, -15.864], [-0.398, 5.252, -15.564], [1.466, 1.354, -15.257], [5.776, 3.96, -15.104], [3.733, 5.389, -15.131], [-0.584, 2.558, -14.477], [6.154, 0.712, -14.47], [3.697, 0.435, -14.291], [1.544, 5.69, -13.964], [-1.846, 6.296, -12.467], [4.045, 2.172, -12.366], [-0.025, 2.49, -12.187], [6.066, 3.761, -11.931], [2.236, 5.845, -11.744], [0.237, 0.032, -11.404], [2.187, 3.332, -11.182], [0.104, 7.194, -11.085], [6.197, 3.671, -9.193], [0.036, 0.048, -8.88], [2.064, 3.545, -8.72], [0.024, 7.22, -8.65], [-0.164, 2.468, -8.052], [2.172, 5.993, -8.039], [-2.116, 5.951, -8.033], [4.272, 2.473, -8.024], [2.085, 6.019, -5.5], [4.17, 2.408, -5.5], [-2.085, 6.019, -5.5], [0.0, 2.408, -5.5], [0.0, 0.0, -4.666], [-2.085, 3.612, -4.666], [4.17, 0.0, -4.666], [2.085, 3.612, -4.666], [0.0, 0.0, -2.112], [-2.085, 3.612, -2.112], [4.17, 0.0, -2.112], [2.085, 3.612, -2.112], [2.085, 6.019, -1.277], [4.17, 2.408, -1.277], [-2.085, 6.019, -1.277], [0.0, 2.408, -1.277], [2.085, 6.019, 1.277], [4.17, 2.408, 1.277], [-2.085, 6.019, 1.277], [0.0, 2.408, 1.277], [0.0, 0.0, 2.112], [-2.085, 3.612, 2.112], [4.17, 0.0, 2.112], [2.085, 3.612, 2.112], [0.0, 0.0, 4.666], [-2.085, 3.612, 4.666], [4.17, 0.0, 4.666], [2.085, 3.612, 4.666], [2.085, 6.019, 5.5], [4.17, 2.408, 5.5], [-2.085, 6.019, 5.5], [0.0, 2.408, 5.5], [-2.108, 6.053, 8.003], [4.247, 2.47, 8.071], [0.067, 2.307, 8.087], [1.999, 6.004, 8.099], [-1.972, 3.644, 8.727], [4.123, 0.045, 8.847], [2.111, 3.583, 8.886], [4.129, 7.136, 8.91], [-1.228, 4.349, 11.119], [3.16, 0.524, 11.184], [4.136, 6.385, 11.393], [2.294, 3.616, 11.464], [-2.073, 6.197, 12.41], [0.326, 3.54, 12.611], [5.613, 1.338, 12.653], [3.402, 2.185, 13.027], [7.335, 0.029, 13.314], [1.009, 5.748, 13.75], [5.255, 3.98, 13.782], [1.112, 1.301, 13.945], [-0.927, 7.131, 14.686], [-1.028, 2.687, 14.79], [3.143, 4.886, 14.801], [5.305, 1.265, 15.224], [-3.082, 6.116, 15.52], [1.135, 3.648, 15.621], [3.246, 2.399, 16.095], [7.336, 0.121, 16.154], [-0.966, 4.909, 16.364], [5.263, 3.65, 16.86], [1.141, 6.123, 16.932], [1.117, 1.263, 16.876], [3.199, 4.882, 17.662], [3.203, 0.062, 17.654], [-0.969, 2.481, 17.678], [-3.072, 6.093, 18.404], [5.283, 1.281, 18.426], [1.129, 3.671, 18.421], [-0.963, 4.894, 19.122], [7.368, 0.079, 19.138], [3.19, 2.452, 19.133], [1.118, 6.097, 19.924], [1.111, 1.263, 19.905], [5.284, 3.676, 19.868], [3.2, 0.062, 20.65], [-0.966, 2.509, 20.636], [3.196, 4.858, 20.568], [-3.031, 6.041, 21.347], [5.27, 1.315, 21.358], [1.107, 3.679, 21.402], [7.366, 0.073, 21.968], [3.189, 2.486, 22.14], [-0.955, 4.868, 22.209], [1.104, 1.209, 22.891], [5.32, 3.653, 22.985], [1.105, 6.171, 22.894]]}, "structure_relaxed_in_r2scan": {"lattice_angstrom": [[8.341, 0.0, 0.0], [-4.17, 7.223, 0.0], [-0.495, -0.27, 40.968]], "species": ["Ge", "Ge", "Ge", "Ti", "Ti", "Ti", "Ge", "Ge", "Ge", "Ge", "Ge", "Ti", "S", "Ti", "Ti", "S", "S", "S", "Cd", "S", "Cd", "Cd", "Cd", "S", "S", "S", "S", "Cd", "Cd", "Cd", "Cd", "S", "S", "S", "S", "Cd", "Cd", "Cd", "Cd", "S", "S", "S", "S", "Cd", "Cd", "Cd", "Cd", "S", "S", "S", "S", "Cd", "Cd", "Cd", "Cd", "S", "S", "S", "S", "Cd", "Cd", "Cd", "Cd", "S", "S", "S", "S", "Cd", "Cd", "Cd", "Cd", "S", "S", "S", "S", "Ti", "Ti", "S", "Ti", "Ti", "Ge", "Ge", "Ge", "Ge", "Ge", "Ge", "Ti", "Ti", "Ti", "Ge", "Ge", "Ge", "Ge", "Ge", "Ge", "Ti", "Ti", "Ti", "Ge", "Ge", "Ge", "Ge", "Ge", "Ge", "Ti", "Ti", "Ti", "Ge", "Ge", "Ge", "Ge", "Ge", "Ge", "Ti", "Ti", "Ti", "Ge", "Ge", "Ge"], "cartesian_positions_angstrom": [[3.673, 5.255, -17.62], [3.707, 0.267, -17.352], [-0.454, 2.603, -17.282], [-2.561, 6.311, -16.72], [1.613, 3.957, -16.759], [5.731, 1.565, -16.67], [3.588, 2.685, -15.951], [-0.363, 5.265, -15.608], [1.495, 1.366, -15.294], [5.822, 3.971, -15.163], [3.72, 5.286, -15.144], [-0.565, 2.516, -14.496], [6.166, 0.74, -14.481], [3.717, 0.444, -14.33], [1.571, 5.729, -13.983], [-1.863, 6.324, -12.457], [4.026, 2.166, -12.393], [-0.08, 2.49, -12.16], [6.025, 3.794, -12.066], [2.222, 5.854, -11.738], [0.214, 0.049, -11.412], [2.146, 3.332, -11.232], [0.103, 7.196, -11.088], [6.188, 3.669, -9.175], [0.028, 0.048, -8.866], [2.054, 3.544, -8.741], [0.017, 7.223, -8.636], [-0.173, 2.475, -8.064], [2.163, 5.987, -8.052], [-2.124, 5.948, -8.043], [4.257, 2.483, -8.034], [2.085, 6.019, -5.5], [4.17, 2.408, -5.5], [-2.085, 6.019, -5.5], [0.0, 2.408, -5.5], [0.0, 0.0, -4.666], [-2.085, 3.612, -4.666], [4.17, 0.0, -4.666], [2.085, 3.612, -4.666], [0.0, 0.0, -2.112], [-2.085, 3.612, -2.112], [4.17, 0.0, -2.112], [2.085, 3.612, -2.112], [2.085, 6.019, -1.277], [4.17, 2.408, -1.277], [-2.085, 6.019, -1.277], [0.0, 2.408, -1.277], [2.085, 6.019, 1.277], [4.17, 2.408, 1.277], [-2.085, 6.019, 1.277], [0.0, 2.408, 1.277], [0.0, 0.0, 2.112], [-2.085, 3.612, 2.112], [4.17, 0.0, 2.112], [2.085, 3.612, 2.112], [0.0, 0.0, 4.666], [-2.085, 3.612, 4.666], [4.17, 0.0, 4.666], [2.085, 3.612, 4.666], [2.085, 6.019, 5.5], [4.17, 2.408, 5.5], [-2.085, 6.019, 5.5], [0.0, 2.408, 5.5], [-2.08, 6.063, 7.994], [4.27, 2.481, 8.063], [0.067, 2.337, 8.081], [2.021, 5.988, 8.077], [-1.966, 3.669, 8.814], [4.168, 0.045, 8.872], [2.133, 3.566, 8.932], [4.149, 7.149, 8.88], [-1.261, 4.372, 11.2], [3.167, 0.595, 11.144], [4.075, 6.464, 11.35], [2.309, 3.692, 11.491], [-2.162, 6.337, 12.393], [0.346, 3.544, 12.62], [5.568, 1.307, 12.781], [3.398, 2.216, 13.045], [7.325, 0.034, 13.336], [1.032, 5.738, 13.773], [5.269, 4.032, 13.69], [1.117, 1.299, 13.996], [-0.927, 7.106, 14.668], [-1.073, 2.706, 14.788], [3.168, 4.845, 14.758], [5.291, 1.215, 15.344], [-3.078, 6.096, 15.53], [1.132, 3.635, 15.64], [3.25, 2.413, 16.091], [7.342, 0.08, 16.153], [-0.976, 4.891, 16.313], [5.27, 3.653, 16.925], [1.125, 6.089, 16.943], [1.117, 1.254, 16.866], [3.199, 4.867, 17.594], [3.194, 0.056, 17.631], [-0.965, 2.455, 17.654], [-3.071, 6.077, 18.395], [5.282, 1.258, 18.381], [1.127, 3.656, 18.419], [-0.969, 4.874, 19.152], [7.364, 0.06, 19.131], [3.198, 2.436, 19.152], [1.113, 6.082, 19.922], [1.102, 1.246, 19.9], [5.279, 3.661, 19.885], [3.196, 0.057, 20.628], [-0.972, 2.476, 20.611], [3.192, 4.856, 20.554], [-3.037, 6.035, 21.323], [5.274, 1.292, 21.333], [1.098, 3.652, 21.357], [7.373, 0.064, 21.935], [3.188, 2.472, 22.094], [-0.954, 4.856, 22.161], [1.106, 1.194, 22.888], [5.304, 3.652, 22.948], [1.109, 6.147, 22.831]]}}], "notes_on_the_results": {"notes": ["in cells 1 and 2 the two interfaces together are rich in the semiconductor's anions, as the search could choose among a face's endings and add atoms; a real contact with fewer to draw on could have another barrier", "at electron barriers under 0.18 eV the Fermi level is inside r²SCAN's own conduction band, whose electrons may hold the barrier up", "the search could add or remove atoms at the chemical potentials given, as if from a reservoir, and the interface energy includes what that gained; had the two crystals been their only source, with pure elements left over, the same cells would give 1.18 J/m², or less if those elements reacted in turn", "the calculated gap is 0.2 to 0.4 eV narrower than the measured one"]}, "run_times": ["structure search with the learned potential PET-MAD, 2 runs (112 to 119 atoms): 876 to 1,045 s each on 16 vCPUs (AMD EPYC).", "r²SCAN relaxation in our DFT code, 2 runs (112 to 119 atoms): 211 to 213 s each on 16 vCPUs (AMD EPYC, Intel Xeon).", "r²SCAN single point in our DFT code (112 atoms): 484 s on 16 vCPUs (AMD EPYC).", "r²SCAN single point in our DFT code (119 atoms): 247 s on 16 vCPUs (AMD EPYC)."]}